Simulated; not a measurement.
{"formula": "C14H19NO2", "space_group": "P2_1", "property": "band gap", "method": {"name": "HSE06, without phonons or spin–orbit coupling, but for the values that name the coupling", "program": "dft", "known_error": "In our tests on crystals of molecules or rare-gas atoms, HSE06's gap was 2 to 4.6 eV narrower than our G₀W₀'s and 3.8 narrower than one measured band gap, though 0.3 above one edge of absorption."}, "notes": ["Coordinates of k are in the reciprocal axes of the conventional cell."], "values": {"band_gap_eV": 4.34, "gap_type": "direct", "valence_top_at": "Γ", "conduction_bottom_at": "Γ", "least_direct_gap_eV": 4.34, "band_gap_with_spin_orbit_eV": 4.34}, "structure": {"cell": {"a": 6.187, "b": 11.095, "c": 8.376, "beta": 89.7}, "sites": [["C", "2a", 0.0443, 0, 0.1249], ["C", "2a", 0.0461, 0.8476, 0.3561], ["C", "2a", 0.027, 0.3091, 0.3037], ["C", "2a", 0.0614, 0.9304, 0.6369], ["C", "2a", 0.0894, 0.4283, 0.7538], ["C", "2a", 0.1243, 0.5199, 0.3681], ["C", "2a", 0.1835, 0.9089, 0.4819], ["C", "2a", 0.1739, 0.2511, 0.4244], ["C", "2a", 0.226, 0.3288, 0.8379], ["C", "2a", 0.2327, 0.5146, 0.6658], ["C", "2a", 0.2461, 0.5504, 0.5125], ["C", "2a", 0.2825, 0.2412, 0.7024], ["C", "2a", 0.4224, 0.3694, 0.9318], ["C", "2a", 0.4637, 0.764, 0.9873], ["H", "2a", 0.0599, 0.5534, 0.9527], ["H", "2a", 0.1087, 0.7482, 0.7185], ["H", "2a", 0.1184, 0.3189, 0.1929], ["H", "2a", 0.1354, 0.9382, 0.0486], ["H", "2a", 0.1574, 0.0606, 0.1843], ["H", "2a", 0.1518, 0.7934, 0.2785], ["H", "2a", 0.1129, 0.2834, 0.9197], ["H", "2a", 0.1719, 0.9649, 0.7277], ["H", "2a", 0.2485, 0.993, 0.4333], ["H", "2a", 0.2793, 0.1471, 0.7407], ["H", "2a", 0.3222, 0.8516, 0.5102], ["H", "2a", 0.3478, 0.5598, 0.7436], ["H", "2a", 0.326, 0.7957, 0.9177], ["H", "2a", 0.3717, 0.6162, 0.4871], ["H", "2a", 0.3738, 0.4366, 0.021], ["H", "2a", 0.4026, 0.6988, 0.0743], ["H", "2a", 0.443, 0.2591, 0.6526], ["H", "2a", 0.4287, 0.2174, 0.0962], ["H", "2a", 0.4647, 0.9144, 0.1497], ["O", "2a", 0.1798, 0.5677, 0.242], ["O", "2a", 0.3367, 0.1943, 0.3835], ["N", "2a", 0.1204, 0.2655, 0.5795]], "relaxed_in": "r²SCAN+rVV10", "starting_structure": "a measured one from the Crystallography Open Database"}, "ground_state": {"method": "r²SCAN+rVV10", "program": "dft", "energy_above_hull_meV_per_atom": 138, "band_gap_eV": 3.24, "magnetic_order": "none"}, "notes_on_the_results": {"notes": ["The valence bands are as high at the zone-boundary point k = (0, 0, 0.5), to within 0.01 eV.", "Spin–orbit coupling doesn't change the gap in r²SCAN on this structure, and so is taken not to change HSE06's.", "The remaining notes are on the crystal's structure and ground state.", "Its volume ends 8% smaller than in the measured structure from which it began. The calculation leaves out thermal and zero-point expansion."]}, "run_times": {"this_property": ["HSE06 single point with band energies (72 atoms, 12 k-points, bands at 7 k-points): 72 s on 16 vCPUs (Intel Xeon).", "r²SCAN single point, 2 runs (72 atoms): 16 s (16 k-points) and 30 s (72 k-points) on 16 vCPUs (Intel Xeon).", "r²SCAN single point with band energies, 2 runs (72 atoms, 16 k-points): 11 s (bands at 21 k-points) and 44 s (bands at 56 k-points) on 16 vCPUs.", "r²SCAN+SOC single point with band energies (72 atoms, 16 k-points, with a search for the band edges over many further k-points): 5.0 min on 16 vCPUs (Intel Xeon).", "Together these used 2.1 vCPU-hours.", "Of these, the runs added for a study of the band edges with spin–orbit coupling (methods run: r²SCAN, r²SCAN+SOC) used 1.8 vCPU-hours.", "A calculation may also rest on runs that weren't added for it."]}}